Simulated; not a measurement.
{"material": "Ir on ZnO(000-1)", "family": "contacts to zinc oxide and gallium oxide", "design": {"semiconductor": "ZnO", "face": "(000-1)", "contact": "Ir"}, "name": "Ir on ZnO(000-1)", "semiconductor": "ZnO", "semiconductor_face": "(000-1)", "contact": "Ir", "contact_structure": "fcc", "contact_space_group": "Fm-3m", "spin": "none, so any magnetic order is left out", "terminating_element": null, "segregated_element": null, "method": "Periodic cells of alternating semiconductor and contact, each with two interfaces and its own orientation of the contact, which takes the strain. The learned potential PET-MAD chose each cell's endings and arrangement. Our DFT code then relaxed all but the semiconductor's middle in r²SCAN (PAW, 480 eV). A barrier joins r²SCAN's Fermi level to the bulk's HSE06 band edges through the electrostatic potential in that middle, with spin–orbit coupling in the valence edge. It is the named face's, and the interface energy is the mean of that face's and the opposite one's. The interface energy is against the bulk semiconductor and the strained contact, whose strain energy is the learned potential's, at the chemical potentials given, and against the pure element for any added atoms. A relaxation has settled once its forces are under 0.12 eV/Å and the next step promises under 0.03 eV, or once they are under 0.35 eV/Å and two steps have gained under 0.03 eV.", "check_against_measurements": {"summary": "This method failed its comparison with measurements on such contacts. Against published electron barriers of 28 contacts on ZnO and β-Ga₂O₃, it was 0.57 eV off (root mean square), and 0.28 eV too low on average. The difference between two contacts was 0.75 eV off, which is worse than the 0.25 eV of predicting none, as it makes barriers vary with the metal far more than measured ones do. Compounds and interface energies are unchecked. That comparison came before the search was made to favour stoichiometric faces, and a rerun of most of its cases was still worse than predicting none. The calculated gaps of ZnO and β-Ga₂O₃ are only 2.50 and 4.19 eV, against a measured 3.35 (as quoted in Allen's thesis, University of Canterbury, 2008) and 4.88 (as quoted by Mock et al., Physical Review B 96, 245205, 2017), so hole barriers are probably too low. So these values are this method's, and aren't known to be a real contact's.", "properties": {}}, "notes": ["on this polar face the barrier is rough, as the potential's slope in the semiconductor's middle is followed in a straight line to the face", "every interface is clean and at 0 K; the search lets the outer 3 to 4 Å of each crystal mix, which for a reactive metal can take up most or all of the contact, as that may be only 11 Å thick", "the search is short and can miss the lowest arrangement, and the barriers have no image lowering or band bending", "the k-mesh is shifted to leave out the zone's centre, so states at a band's very edge aren't sampled; a negative barrier means that the Fermi level lies in the band, and its size is rough", "VASP supplied the band edges' small steps from the k-mesh to the true extrema, and the spin–orbit shift", "the search could add or remove outer atoms, so the element that meets the contact needn't be the one that usually ends this face"], "caution": "Some of these results are doubtful; see the notes after them.", "electron_barrier_eV": -0.19, "hole_barrier_eV": 2.69, "hse06_band_gap_eV": 2.5, "interface_energy_J_per_m2": 2.41, "values_are": "means over the cells", "cells_without_a_result": 0, "barrier_standard_error_eV": 0.19, "barrier_standard_error_is": "from the 0.27 eV by which such a contact's cells usually scatter", "chemical_potentials_against_the_elements_eV": {"Zn": -1.64, "O": -1.64, "Ir": 0.0}, "cells": [{"contact_face": "(100)", "contact_strains_percent": [3.2, -0.7], "area_angstrom2": 45.4, "formula": "Ir41O44Zn40", "electron_barrier_eV": -0.22, "hole_barrier_eV": 2.72, "interface_energy_J_per_m2": 2.44, "rough_electron_barrier_at_the_opposite_face_eV": 0.9, "k_mesh": [6, 4, 1], "largest_force_eV_per_angstrom": 0.114, "relaxation_settled": true, "thickest_mixed_layer_angstrom": 0.0, "contact_atoms": 41, "contact_atoms_over_3.6_angstrom_from_the_semiconductors": 26, "structure_from_the_learned_potential": {"lattice_angstrom": [[4.858, 2.805, 0.0], [-6.478, 5.61, 0.0], [2.843, -1.647, 35.245]], "species": ["Ir", "Ir", "Ir", "Ir", "Ir", "Ir", "Ir", "Ir", "Ir", "Ir", "Ir", "Ir", "O", "O", "O", "O", "Zn", "Zn", "Zn", "Zn", "Zn", "O", "O", "O", "O", "O", "Zn", "Zn", "Zn", "Zn", "Zn", "O", "O", "O", "O", "O", "Zn", "Zn", "Zn", "Zn", "Zn", "O", "O", "O", "O", "O", "Zn", "Zn", "Zn", "Zn", "Zn", "O", "O", "O", "O", "O", "Zn", "Zn", "Zn", "Zn", "Zn", "O", "O", "O", "O", "O", "Zn", "Zn", "Zn", "Zn", "Zn", "O", "O", "O", "O", "O", "Zn", "Zn", "Zn", "Zn", "Zn", "O", "O", "O", "O", "O", "Zn", "Zn", "Zn", "Zn", "Zn", "O", "O", "O", "O", "O", "Ir", "Ir", "Ir", "Ir", "Ir", "Ir", "Ir", "Ir", "Ir", "Ir", "Ir", "Ir", "Ir", "Ir", "Ir", "Ir", "Ir", "Ir", "Ir", "Ir", "Ir", "Ir", "Ir", "Ir", "Ir", "Ir", "Ir", "Ir", "Ir"], "cartesian_positions_angstrom": [[-3.933, 4.436, -13.097], [-1.505, 5.849, -13.102], [1.199, 1.158, -13.071], [-0.15, 3.502, -13.102], [-2.574, 2.074, -13.034], [3.618, 2.578, -13.015], [-1.946, 4.043, -11.229], [0.268, 5.324, -11.203], [-3.279, 6.328, -11.173], [-5.94, 4.787, -11.128], [-0.606, 1.687, -11.199], [1.631, 2.978, -11.18], [-3.237, 3.26, -9.986], [-4.605, 5.581, -9.929], [2.973, 3.698, -9.934], [0.473, 2.359, -9.614], [1.574, 0.998, -8.178], [-3.271, 3.779, -8.079], [3.227, 3.766, -7.975], [0.021, 3.691, -8.127], [-1.635, 6.561, -8.347], [0.005, -0.032, -7.551], [-0.053, 5.586, -7.602], [-3.214, 5.658, -7.558], [-1.636, 2.849, -7.471], [1.647, 2.807, -7.38], [-3.231, 5.628, -5.569], [-1.626, 2.826, -5.491], [-0.023, 5.614, -5.583], [0.013, -0.018, -5.556], [1.623, 2.801, -5.437], [1.622, 0.914, -4.902], [-3.27, 3.752, -4.93], [-1.62, 6.541, -4.915], [3.27, 3.749, -4.903], [-0.003, 3.768, -4.9], [1.619, 0.935, -2.929], [-3.239, 3.74, -2.929], [-1.619, 6.545, -2.929], [3.239, 3.74, -2.929], [0.0, 3.74, -2.929], [-3.239, 5.61, -2.296], [-1.619, 2.805, -2.296], [0.0, 5.61, -2.296], [0.0, 0.0, -2.296], [1.619, 2.805, -2.296], [-3.239, 5.61, -0.316], [-1.619, 2.805, -0.316], [0.0, 5.61, -0.316], [0.0, 0.0, -0.316], [1.619, 2.805, -0.316], [1.619, 0.935, 0.316], [-3.239, 3.74, 0.316], [-1.619, 6.545, 0.316], [3.239, 3.74, 0.316], [0.0, 3.74, 0.316], [1.619, 0.935, 2.296], [-3.239, 3.74, 2.296], [-1.619, 6.545, 2.296], [3.239, 3.74, 2.296], [0.0, 3.74, 2.296], [-3.239, 5.61, 2.929], [-1.619, 2.805, 2.929], [0.0, 5.61, 2.929], [0.0, 0.0, 2.929], [1.619, 2.805, 2.929], [-3.241, 5.605, 4.896], [-1.617, 2.796, 4.901], [-0.002, 5.603, 4.896], [-0.002, -0.0, 4.901], [1.62, 2.801, 4.889], [1.62, 0.937, 5.546], [-3.239, 3.735, 5.536], [-1.621, 6.541, 5.536], [3.231, 3.732, 5.555], [0.006, 3.733, 5.546], [1.626, 0.953, 7.504], [0.027, 3.722, 7.504], [-1.623, 6.538, 7.495], [-3.237, 3.728, 7.495], [3.206, 3.712, 7.519], [0.003, 0.006, 8.122], [-1.606, 2.792, 8.123], [-0.005, 5.599, 8.145], [-3.244, 5.598, 8.148], [1.608, 2.789, 8.266], [0.052, 0.054, 10.065], [-1.535, 2.8, 10.067], [-0.017, 5.624, 10.096], [-3.223, 5.566, 10.101], [1.596, 2.776, 10.267], [-1.651, 6.605, 10.634], [-3.191, 3.659, 10.636], [3.267, 3.74, 10.685], [-0.015, 3.773, 10.825], [-4.826, 6.494, 10.83], [-1.89, 6.998, 12.697], [-2.966, 3.249, 12.7], [-0.507, 4.6, 12.724], [-4.347, 5.646, 12.722], [3.237, 3.722, 12.733], [2.688, 1.871, 14.499], [1.36, 4.168, 14.5], [0.245, 0.466, 14.512], [-1.075, 2.759, 14.512], [-2.426, 5.12, 14.52], [-0.006, 6.53, 14.52], [0.807, 2.318, 16.421], [-0.533, 4.642, 16.43], [-1.889, 6.984, 16.442], [3.231, 3.716, 16.434], [-2.981, 3.262, 16.443], [-4.332, 5.607, 16.427], [1.349, 4.183, 18.35], [0.0, 6.517, 18.33], [0.269, 0.44, 18.359], [-1.083, 2.788, 18.343], [-2.44, 5.132, 18.325], [2.688, 1.854, 18.362], [-2.965, 3.264, 20.26], [-4.327, 5.58, 20.268], [0.793, 2.315, 20.26], [-0.557, 4.655, 20.26], [-1.881, 6.994, 20.263], [3.246, 3.731, 20.258]]}, "structure_relaxed_in_r2scan": {"lattice_angstrom": [[4.858, 2.805, 0.0], [-6.478, 5.61, 0.0], [2.842, -1.631, 35.203]], "species": ["Ir", "Ir", "Ir", "Ir", "Ir", "Ir", "Ir", "Ir", "Ir", "Ir", "Ir", "Ir", "O", "O", "O", "O", "Zn", "Zn", "Zn", "Zn", "Zn", "O", "O", "O", "O", "O", "Zn", "Zn", "Zn", "Zn", "Zn", "O", "O", "O", "O", "O", "Zn", "Zn", "Zn", "Zn", "Zn", "O", "O", "O", "O", "O", "Zn", "Zn", "Zn", "Zn", "Zn", "O", "O", "O", "O", "O", "Zn", "Zn", "Zn", "Zn", "Zn", "O", "O", "O", "O", "O", "Zn", "Zn", "Zn", "Zn", "Zn", "O", "O", "O", "O", "O", "Zn", "Zn", "Zn", "Zn", "Zn", "O", "O", "O", "O", "O", "Zn", "Zn", "Zn", "Zn", "Zn", "O", "O", "O", "O", "O", "Ir", "Ir", "Ir", "Ir", "Ir", "Ir", "Ir", "Ir", "Ir", "Ir", "Ir", "Ir", "Ir", "Ir", "Ir", "Ir", "Ir", "Ir", "Ir", "Ir", "Ir", "Ir", "Ir", "Ir", "Ir", "Ir", "Ir", "Ir", "Ir"], "cartesian_positions_angstrom": [[-3.926, 4.422, -13.105], [-1.496, 5.819, -13.045], [1.198, 1.136, -13.086], [-0.151, 3.492, -13.072], [-2.571, 2.05, -13.033], [3.63, 2.537, -13.005], [-1.957, 4.011, -11.221], [0.282, 5.306, -11.191], [-3.294, 6.298, -11.176], [-5.918, 4.775, -11.121], [-0.601, 1.67, -11.181], [1.639, 2.957, -11.16], [-3.235, 3.237, -9.955], [-4.587, 5.553, -9.886], [2.975, 3.692, -9.92], [0.474, 2.34, -9.615], [1.574, 1.008, -8.188], [-3.29, 3.809, -8.084], [3.232, 3.777, -7.974], [0.013, 3.71, -8.15], [-1.65, 6.581, -8.451], [0.005, -0.032, -7.547], [-0.076, 5.604, -7.61], [-3.202, 5.685, -7.551], [-1.641, 2.864, -7.468], [1.637, 2.825, -7.38], [-3.226, 5.639, -5.584], [-1.629, 2.834, -5.503], [-0.031, 5.623, -5.612], [0.016, -0.02, -5.574], [1.619, 2.808, -5.447], [1.621, 0.919, -4.892], [-3.274, 3.758, -4.92], [-1.619, 6.546, -4.896], [3.27, 3.754, -4.893], [-0.007, 3.777, -4.889], [1.619, 0.935, -2.929], [-3.239, 3.74, -2.929], [-1.619, 6.545, -2.929], [3.239, 3.74, -2.929], [0.0, 3.74, -2.929], [-3.239, 5.61, -2.296], [-1.619, 2.805, -2.296], [0.0, 5.61, -2.296], [0.0, 0.0, -2.296], [1.619, 2.805, -2.296], [-3.239, 5.61, -0.316], [-1.619, 2.805, -0.316], [0.0, 5.61, -0.316], [0.0, 0.0, -0.316], [1.619, 2.805, -0.316], [1.619, 0.935, 0.316], [-3.239, 3.74, 0.316], [-1.619, 6.545, 0.316], [3.239, 3.74, 0.316], [0.0, 3.74, 0.316], [1.619, 0.935, 2.296], [-3.239, 3.74, 2.296], [-1.619, 6.545, 2.296], [3.239, 3.74, 2.296], [0.0, 3.74, 2.296], [-3.239, 5.61, 2.929], [-1.619, 2.805, 2.929], [0.0, 5.61, 2.929], [0.0, 0.0, 2.929], [1.619, 2.805, 2.929], [-3.24, 5.607, 4.903], [-1.614, 2.796, 4.91], [0.0, 5.603, 4.903], [-0.001, 0.002, 4.91], [1.622, 2.802, 4.895], [1.622, 0.939, 5.543], [-3.236, 3.735, 5.528], [-1.618, 6.542, 5.529], [3.232, 3.731, 5.554], [0.008, 3.733, 5.544], [1.629, 0.959, 7.517], [0.034, 3.722, 7.517], [-1.616, 6.544, 7.501], [-3.23, 3.729, 7.5], [3.205, 3.711, 7.534], [0.007, 0.008, 8.112], [-1.601, 2.793, 8.112], [0.001, 5.602, 8.129], [-3.237, 5.6, 8.128], [1.61, 2.79, 8.27], [0.056, 0.06, 10.074], [-1.528, 2.801, 10.073], [-0.002, 5.632, 10.098], [-3.208, 5.574, 10.097], [1.591, 2.773, 10.311], [-1.639, 6.611, 10.629], [-3.179, 3.669, 10.632], [3.267, 3.741, 10.682], [-0.018, 3.789, 10.814], [-4.81, 6.48, 10.817], [-1.903, 6.981, 12.706], [-2.987, 3.255, 12.709], [-0.538, 4.621, 12.74], [-4.345, 5.622, 12.744], [3.235, 3.723, 12.739], [2.673, 1.87, 14.503], [1.347, 4.159, 14.498], [0.249, 0.478, 14.503], [-1.074, 2.757, 14.508], [-2.428, 5.121, 14.529], [-0.01, 6.528, 14.523], [0.8, 2.315, 16.429], [-0.532, 4.646, 16.439], [-1.888, 6.987, 16.426], [3.223, 3.713, 16.413], [-2.984, 3.259, 16.424], [-4.339, 5.601, 16.434], [1.346, 4.183, 18.34], [-0.01, 6.517, 18.317], [0.254, 0.44, 18.336], [-1.095, 2.788, 18.332], [-2.441, 5.123, 18.31], [2.695, 1.852, 18.337], [-2.968, 3.257, 20.236], [-4.336, 5.582, 20.231], [0.802, 2.308, 20.233], [-0.55, 4.659, 20.231], [-1.886, 7.002, 20.238], [3.244, 3.728, 20.23]]}}, {"contact_face": "(111)", "contact_strains_percent": [3.2, 3.2], "area_angstrom2": 27.3, "formula": "Ir28O24Zn24", "electron_barrier_eV": -0.17, "hole_barrier_eV": 2.67, "interface_energy_J_per_m2": 2.38, "rough_electron_barrier_at_the_opposite_face_eV": 1.19, "k_mesh": [6, 6, 1], "largest_force_eV_per_angstrom": 0.064, "relaxation_settled": true, "thickest_mixed_layer_angstrom": 0.0, "contact_atoms": 28, "contact_atoms_over_3.6_angstrom_from_the_semiconductors": 20, "structure_from_the_learned_potential": {"lattice_angstrom": [[4.858, 2.805, 0.0], [-4.858, 2.805, 0.0], [1.613, -0.952, 36.494]], "species": ["Ir", "Ir", "Ir", "Ir", "Ir", "Ir", "Ir", "Ir", "Zn", "Zn", "Zn", "O", "O", "O", "Zn", "Zn", "Zn", "O", "O", "O", "Zn", "Zn", "Zn", "O", "O", "O", "Zn", "Zn", "Zn", "O", "O", "O", "Zn", "Zn", "Zn", "O", "O", "O", "Zn", "Zn", "Zn", "O", "O", "O", "Zn", "Zn", "Zn", "O", "O", "O", "Zn", "Zn", "Zn", "O", "O", "O", "Ir", "Ir", "Ir", "Ir", "Ir", "Ir", "Ir", "Ir", "Ir", "Ir", "Ir", "Ir", "Ir", "Ir", "Ir", "Ir", "Ir", "Ir", "Ir", "Ir"], "cartesian_positions_angstrom": [[0.01, 3.748, -12.752], [-2.428, 2.347, -12.759], [2.441, 2.337, -12.759], [0.016, 0.949, -12.759], [-1.61, 0.944, -10.651], [-4.02, 2.353, -10.59], [-1.627, 3.759, -10.59], [0.815, 2.326, -10.59], [0.003, 3.746, -8.308], [1.622, 0.942, -8.281], [-1.618, 0.941, -8.059], [0.025, 5.601, -7.509], [1.597, 2.8, -7.509], [-1.614, 2.838, -7.509], [-1.619, 2.822, -5.53], [0.011, -0.005, -5.53], [1.607, 2.802, -5.53], [1.62, 0.939, -4.902], [-1.619, 0.939, -4.924], [0.0, 3.744, -4.9], [1.619, 0.935, -2.929], [-1.619, 0.935, -2.929], [0.0, 3.74, -2.929], [-1.619, 2.805, -2.296], [0.0, 0.0, -2.296], [1.619, 2.805, -2.296], [-1.619, 2.805, -0.316], [0.0, 0.0, -0.316], [1.619, 2.805, -0.316], [1.619, 0.935, 0.316], [-1.619, 0.935, 0.316], [0.0, 3.74, 0.316], [1.619, 0.935, 2.296], [-1.619, 0.935, 2.296], [0.0, 3.74, 2.296], [-1.619, 2.805, 2.929], [0.0, 0.0, 2.929], [1.619, 2.805, 2.929], [-1.62, 2.8, 4.906], [-0.001, -0.004, 4.881], [1.618, 2.8, 4.904], [1.609, 0.926, 5.541], [-1.611, 0.926, 5.541], [-0.0, 3.747, 5.54], [-3.282, 3.71, 7.501], [3.278, 3.707, 7.502], [0.002, 3.779, 7.502], [-1.62, 2.798, 8.06], [1.619, 2.798, 8.072], [-0.0, 5.603, 8.316], [-1.619, 2.792, 9.994], [1.62, 2.792, 10.012], [0.0, 5.597, 10.318], [3.111, 3.808, 10.746], [-0.006, 3.576, 10.747], [-3.104, 3.798, 10.747], [0.009, 2.921, 12.811], [2.536, 4.13, 12.812], [-2.539, 4.142, 12.812], [0.001, 5.601, 12.952], [-1.616, 2.794, 14.958], [3.21, 2.728, 14.984], [0.887, 4.205, 14.985], [0.771, 1.453, 14.985], [-0.802, 1.397, 17.154], [-3.233, 2.79, 17.155], [1.623, 2.795, 17.169], [-0.812, 4.199, 17.155], [2.428, 4.201, 19.367], [0.002, 5.601, 19.362], [0.002, 2.792, 19.367], [-2.423, 4.2, 19.367], [0.811, 4.199, 21.575], [3.242, 2.797, 21.574], [-1.617, 2.796, 21.562], [0.813, 1.392, 21.575]]}, "structure_relaxed_in_r2scan": {"lattice_angstrom": [[4.858, 2.805, 0.0], [-4.858, 2.805, 0.0], [1.592, -0.951, 36.464]], "species": ["Ir", "Ir", "Ir", "Ir", "Ir", "Ir", "Ir", "Ir", "Zn", "Zn", "Zn", "O", "O", "O", "Zn", "Zn", "Zn", "O", "O", "O", "Zn", "Zn", "Zn", "O", "O", "O", "Zn", "Zn", "Zn", "O", "O", "O", "Zn", "Zn", "Zn", "O", "O", "O", "Zn", "Zn", "Zn", "O", "O", "O", "Zn", "Zn", "Zn", "O", "O", "O", "Zn", "Zn", "Zn", "O", "O", "O", "Ir", "Ir", "Ir", "Ir", "Ir", "Ir", "Ir", "Ir", "Ir", "Ir", "Ir", "Ir", "Ir", "Ir", "Ir", "Ir", "Ir", "Ir", "Ir", "Ir"], "cartesian_positions_angstrom": [[0.009, 3.746, -12.745], [-2.432, 2.351, -12.756], [2.439, 2.336, -12.756], [0.015, 0.946, -12.751], [-1.617, 0.942, -10.643], [-4.034, 2.342, -10.598], [-1.62, 3.756, -10.598], [0.806, 2.34, -10.598], [0.001, 3.745, -8.305], [1.623, 0.941, -8.303], [-1.618, 0.941, -8.063], [0.028, 5.6, -7.506], [1.595, 2.796, -7.506], [-1.617, 2.84, -7.505], [-1.618, 2.823, -5.541], [0.014, -0.005, -5.542], [1.606, 2.8, -5.542], [1.62, 0.938, -4.889], [-1.619, 0.938, -4.912], [0.001, 3.743, -4.889], [1.619, 0.935, -2.929], [-1.619, 0.935, -2.929], [0.0, 3.74, -2.929], [-1.619, 2.805, -2.296], [0.0, 0.0, -2.296], [1.619, 2.805, -2.296], [-1.619, 2.805, -0.316], [0.0, 0.0, -0.316], [1.619, 2.805, -0.316], [1.619, 0.935, 0.316], [-1.619, 0.935, 0.316], [0.0, 3.74, 0.316], [1.619, 0.935, 2.296], [-1.619, 0.935, 2.296], [0.0, 3.74, 2.296], [-1.619, 2.805, 2.929], [0.0, 0.0, 2.929], [1.619, 2.805, 2.929], [-1.618, 2.801, 4.911], [0.001, -0.004, 4.885], [1.621, 2.801, 4.91], [1.61, 0.926, 5.541], [-1.608, 0.925, 5.54], [0.002, 3.748, 5.541], [-3.273, 3.712, 7.513], [3.279, 3.711, 7.512], [0.005, 3.776, 7.513], [-1.616, 2.798, 8.066], [1.624, 2.798, 8.072], [0.004, 5.603, 8.304], [-1.611, 2.795, 10.019], [1.628, 2.796, 10.026], [0.008, 5.598, 10.321], [3.13, 3.801, 10.739], [0.007, 3.592, 10.738], [-3.111, 3.798, 10.736], [0.012, 2.915, 12.82], [2.547, 4.132, 12.82], [-2.542, 4.14, 12.816], [0.002, 5.595, 12.961], [-1.597, 2.808, 14.95], [3.222, 2.744, 14.981], [0.891, 4.199, 14.977], [0.795, 1.44, 14.978], [-0.815, 1.389, 17.154], [-3.242, 2.797, 17.16], [1.611, 2.8, 17.161], [-0.821, 4.196, 17.16], [2.413, 4.202, 19.349], [-0.009, 5.602, 19.347], [-0.018, 2.791, 19.349], [-2.434, 4.199, 19.348], [0.801, 4.196, 21.54], [3.233, 2.798, 21.539], [-1.631, 2.797, 21.532], [0.804, 1.393, 21.541]]}}], "notes_on_the_results": {"known_limit": "This design's search didn't favour stoichiometric faces.", "notes": ["in cell 1 the two interfaces together hold much more O than the semiconductor's formula gives, as the search could add and remove atoms; a real contact with less O to draw on could have another barrier", "the chemical potentials given are in the middle of the range that the two crystals allow; the search could add or remove atoms at those, as if from a reservoir, and the interface energy includes what that gained; had the two crystals been their only source, with pure elements left over, the same cells would give about 3.0 J/m², or less if those elements reacted in turn", "at electron barriers under 0.37 eV the Fermi level is inside r²SCAN's own conduction band, whose electrons may hold the barrier up"]}, "run_times": ["structure search with the learned potential PET-MAD, 3 runs (76 to 130 atoms): 384 to 661 s each on 16 vCPUs (AMD EPYC).", "r²SCAN relaxation in our DFT code, 2 runs (76 to 125 atoms): 81 to 118 s each on 16 vCPUs (AMD EPYC).", "r²SCAN single point in our DFT code (125 atoms): 475 s on 16 vCPUs (AMD EPYC).", "r²SCAN single point in our DFT code (76 atoms): 78 s on 16 vCPUs (AMD EPYC)."]}